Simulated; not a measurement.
{"formula": "Sr3GeO5", "space_group": "P4/ncc", "property": "point defect", "of": {"defect": "As on Ge's site"}, "method": {"name": "r²SCAN supercell at one k-point, searched from several starting structures in PBEsol, relaxed in VASP, given its energies by single points in our DFT code, corrected for its size, and set against HSE06's band edges", "program": "VASP 6.6.1 for the supercells' structures, with our DFT code for their energies, our DFT code for the band edges and the permittivity, and pydefect 0.10.1 for the correction", "known_error": "Twenty donors' levels were 0.15 eV from measured ones on average, but the seven deeper than 0.1 eV were 0.4 off and the worst 1.4; formation energies were 0.5 eV off for Schottky and Frenkel pairs, nearly all in halides, and a like calculation of neutral oxygen vacancies was 0.8 eV off. All those tests but the oxygen vacancies' had VASP's energies for the supercells, and not our DFT code's. The cells weren't relaxed again in our DFT code, which would usually change the energies only slightly. A capture's relaxation and emission peak are more sensitive to that."}, "notes": ["Charges from +1 to −1 were calculated, in a supercell of 72 atoms whose images lie 10.0 Å apart. There, at one mean-value k-point, away from Γ, VASP relaxed eight defect structures with PBEsol, and then, with r²SCAN, the best at each charge that the defect held. A relaxation stops, often at its first step in the second functional, once it is predicted to gain under 4 meV more in the first or 8 meV in the second, and that gain is counted. One that runs out of steps may have up to 50 meV left. The size correction (after Kumagai and Oba) uses a static permittivity of 11.0 to 14.0 by axis.", "The remaining notes are on the crystal's structure and ground state.", "The gap in r²SCAN is typically 20 to 30% too narrow, by our tests."], "caution": "Some of these results are doubtful; see the notes after them.", "values": {"host_band_gap_eV": 4.62, "stable_charges": [1, -1], "transition_levels": [{"charges": "+1/-1", "above_valence_band_eV": 3.21, "below_conduction_band_eV": 1.41}], "formation_energy_with_fermi_level_at_valence_band_top_eV": {"+1": -2.17, "0": 1.44, "-1": 4.26}, "formation_energy_with_fermi_level_in_mid_gap_eV": 0.14, "growth_for_these_energies": {"favours_the_defect": "most", "chemical_potentials_from_elements_at_0_K_eV": {"As": 0.0, "Ge": -1.36}, "in_equilibrium_with": ["the phases into which the crystal would decompose, in its place", "elemental As", "solid SrO from the Materials Project", "solid Sr₂GeO₄ from the Materials Project", "solid Sr₃(AsO₄)₂ from the Materials Project"]}, "capture_of_a_carrier": {"charge_before": -1, "captures": "hole", "zero_phonon_line_eV": 2.82, "relaxation_energy_eV": 1.31, "mean_phonon_energy_meV": 49, "huang_rhys_factor": 26.9, "classical_barrier_to_nonradiative_capture_eV": 0.43, "emission_peak_if_radiative_eV": 1.51, "emission_width_at_300_K_eV": 0.69}}, "structure": {"origin_choice": 2, "cell": {"a": 7.074, "c": 11.116}, "sites": [["Sr", "4c", 0.25, 0.25, 0.0114], ["Sr", "8f", 0.0558, 0.9442, 0.25], ["Ge", "4b", 0.75, 0.25, 0], ["O", "4c", 0.25, 0.25, 0.2921], ["O", "16g", 0.0755, 0.663, 0.4023]], "relaxed_in": "r²SCAN", "starting_structure": "a calculated one from the Alexandria database"}, "ground_state": {"method": "r²SCAN", "program": "our DFT code", "energy_above_hull_meV_per_atom": 6, "magnetic_order": "none"}, "notes_on_the_results": {"notes": ["Aligned by the mean electrostatic potential, HSE06's valence-band top lies 0.75 eV below r²SCAN's, and its conduction-band bottom 0.21 eV above r²SCAN's, whose gap is 3.67 eV with the supercell's settings. Unless it is said below, a deep level stays put while those edges move, so its depth changes by that edge's shift.", "The formation energies and levels are from single points in our DFT code with r²SCAN, at the same k-point, on the structures that VASP relaxed: the perfect cell's and the defect's at charges of +1, 0 and −1. The elements' energies are our DFT code's too, as the chemical potentials are. The structures, the spins, the orbitals that decide which states count and the relaxation that follows a capture are VASP's. So are r²SCAN's own gap and band edges above, and the energy by which the perfect crystal traps a carrier, which therefore compares only roughly with the energies here.", "The level (+1/−1) takes more than one electron at once (negative U), and there the charge 0 lies 0.39 eV higher.", "At a charge of +1, it has 4 O at 1.70 Å, where Ge had 4 O at 1.76 Å. At a charge of −1, it has 4 O at 1.82 to 2.00 Å, where Ge had 4 O at 1.76 Å, and lies 0.4 Å off the site, and one O atom has moved 0.9 Å off its site.", "These energies put the crystal 6 meV per atom above its competing phases of other formulas, which is within the functional's error, so it is taken as level with them, which narrows the chemical potentials' range or fixes them.", "At a charge of −1 the defect can capture a hole from the valence-band top, which frees 2.82 eV. The atoms then move, by 3.8 amu^½ Å in mass-weighted distance, and give 1.31 eV to phonons, so the emission peaks at 1.51 eV. Of that relaxation, 0.40 eV is the correction for the cell's size, mostly for the ions' polarisation beyond it. The motion and its forces are only those within the cell. By the forces that set off that motion, the phonons' mean energy is 49 meV, and so the Huang–Rhys factor is 27. That makes the band 0.60 eV wide at half its height in the cold, and 0.69 eV at 300 K. The two states' parabolas cross 0.43 eV up, which is the classical barrier to capture without light. Any error in HSE06's gap passes into these energies. This capture is at the level (0/−1), 2.82 eV above the valence-band top and 1.80 eV below the conduction-band bottom. That isn't among the levels above, since the state at a charge of 0 misses being stable by 0.39 eV where it comes nearest. In that state, with one unpaired electron and 85% of the atoms' spin on two O and one As, it has 4 O at 1.76 to 1.86 Å, where Ge had 4 O at 1.76 Å. Stiff modes rule the phonons' mean energy, so the Huang–Rhys factor is a lower bound. The hole is taken from its band's edge, though by this method it first traps itself in this crystal, by 0.84 eV, which would lower the zero-phonon line by as much. In our tests in GaN, this method's emission peaks were 0.15 to 0.9 eV too low.", "O₂ is taken as no richer than at 1000 K and 1 bar, and all else is at 0 K. With the Fermi level less than 2.17 eV above the valence-band top, or less than 0.36 eV below the conduction-band bottom, its energy is below zero, so it would form until it had pushed the Fermi level back.", "Only the nearest neighbours are listed, so longer bonds may be left out. HSE06 often makes so wide a gap too narrow, by a few tenths of an eV or, in the widest, by over 2 eV, so levels may lie further from one edge or both than is given, and one just inside the true gap may be missed. The edges' error also passes into the formation energies of charged states, and of those with a shallow or localised carrier."]}, "run_times": {"this_property": ["Our DFT code, r²SCAN single point (36 atoms, 16 k-points): 12 s on 4 vCPUs (Intel Xeon).", "Our DFT code, HSE06 single point with band energies (36 atoms, 18 k-points, bands at 1 k-point): 2.5 min on 16 vCPUs (Intel Xeon).", "Our DFT code, r²SCAN single point with band energies (36 atoms, 32 k-points, bands at 4 k-points): 21 s on 4 vCPUs (Intel Xeon).", "Our DFT code, r²SCAN DFPT Γ-point phonons, permittivity and Born charges with their ground state (36 atoms, 16 k-points, further k-points of its own for the field's response): 1.8 min on 16 vCPUs (AMD EPYC).", "pydefect, finite-size charge corrections, 8 runs: 2 to 3 s each on 4 vCPUs, summing to 18 s.", "Our DFT code, r²SCAN single point, 4 runs (72 atoms, 1 k-point): from 18 s to 42 s (spin-polarised) on 4 vCPUs (Intel Xeon), summing to 1.9 min.", "Its runs, timed or not, include those on the perfect crystal, and any on an element, but not those behind its hull of competing phases."]}}